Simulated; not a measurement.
{"formula": "ZrAl", "space_group": "Cmcm", "property": "optical response and colour of a metal", "method": {"name": "r²SCAN", "program": "dft", "known_error": "In our tests on 21 metals, its reflectance near 633 nm missed the measured one by 4 percentage points in the median, but by 19 to 28 in copper, TiN and AuAl₂, and in an earlier test by 38 in VN."}, "notes": ["The spectrum is that of independent particles, without local fields or spin–orbit coupling. The free electrons' damping isn't calculated, but taken as 0.1 eV. The transitions between bands are smeared by 0.1 eV, and their lifetimes, which would smooth peaks and dips, are left out.", "A reflectance is a flat surface's at normal incidence, and the colour is that of its mirror reflection in daylight. They and ε are means over polarisations. The film is free-standing and has that mean ε, and the sunlight is AM1.5G. The sphere is far smaller than the wavelength, and a value for a range is a mean over photon energy.", "The lowest plasmon is taken as the first energy at which ε₁ rises through zero with an ε₂ under 2, or under 5 if that zero is sharp. The strongest peak of energy loss can lie far higher. Over 8 eV ε₁ often grazes zero, so the plasmon can be many eV wide, and another zero could have counted. Its energy hasn't been tested against measurement.", "The remaining notes are on the crystal's structure and ground state.", "A crystal with this formula and space group has been made, but this one began from another, predicted structure, and needn't have the same arrangement of atoms."], "caution": "The crystal's structure or ground state is in some doubt; see the notes after the results.", "structure": {"cell": {"a": 3.369, "b": 10.904, "c": 4.274}, "sites": [["Zr", "4c", 0, 0.1592, 0.25], ["Al", "4c", 0, 0.4289, 0.25]], "relaxed_in": "r²SCAN", "starting_structure": "a guess, made by putting other elements into a known structure and scaling its cell"}, "values": {"unscreened_plasma_energy_of_free_electrons_eV": 4.47, "least_unscreened_plasma_energy_over_polarisations_eV": 3.31, "polarisation_of_plasmon_and_onset": "along a", "lowest_plasmon_eV": 16.22, "interband_onset_eV": null, "reflectance_percent": {"450 nm": 44, "550 nm": 46, "633 nm": 49, "650 nm": 50}, "permittivity_at_633_nm": {"ε1": 2.7, "ε2": 16}, "interband_ε2": {"0.5 eV": 22, "0.75 eV": 26, "1 eV": 21, "1.25 eV": 18, "1.5 eV": 18, "2 eV": 15, "3 eV": 14, "5 eV": 11}, "colour_CIELAB": {"L*": 74, "a*": 2, "b*": 2, "C*": 3}, "sunlight_absorbed_by_an_opaque_piece_percent": 48, "daylight_through_a_10_nm_film_percent": 30, "width_of_hyperbolic_range_eV": 0.0, "absorption_of_a_small_sphere_in_water_um2_per_um3": {"400 to 700 nm": 15, "700 to 1350 nm": 6.2}, "mean_interband_ε2_from_800_to_2500_nm": 21}, "ground_state": {"method": "r²SCAN", "program": "dft", "energy_above_hull_meV_per_atom": 22, "magnetic_order": "none"}, "notes_on_the_results": {"notes": ["The free electrons' plasma energy is 4.47 eV (6.1 along a, 3.3 along b and 3.5 along c). The plasmon is given for light polarised along a, where the crystal conducts best. That polarisation's ε₁ first rises through zero at 2.79 eV, but with an ε₂ of 11 that is too damped to count as a plasmon. The lowest zero that is sharp, or has little loss, is the plasmon at 16.22 eV.", "For light polarised along a, the ε₂ of the transitions between bands is already over 1 at 0.3 eV, the lowest energy that is looked at, so no onset is given. A clear window, in which it stays under 1 just above the plasmon, is looked for only where the plasmon lies under 5 eV.", "At 633 nm, by axis, ε is −4.8 + 14i along a, 5.0 + 13i along b and 8.0 + 21i along c. Depending on the polarisation, it reflects 56% along a, 41% along b and 50% along c, a contrast of 15 points.", "The absorption of a small sphere of it in water has no strong, clear peak between 0.5 and 5 eV, but rises to 46 μm² per μm³ by 5 eV. The sphere's plasmon needs ε₁ near −3.5 and a small ε₂.", "From 0.62 eV to 2.79 eV, ε₁ is negative for one polarisation and positive for another, and that is the widest of several such stretches. But to count as hyperbolic it has to be larger in size than ε₂ in both, and no such range is 0.05 eV wide. Within that stretch it comes nearest at 1.22 eV, where ε is −10 + 20i along a, 2.1 + 21i along b and 8.2 + 17i along c.", "The remaining notes are on the crystal's structure and ground state.", "The crystal's relaxation moved far from the starting structure.", "Learned potentials relaxed some other structures of this formula and put them higher, and DFT didn't calculate them, so one may still be lower."]}, "run_times": {"this_property": ["r²SCAN single point with independent-particle optics (4 atoms, 756 k-points, 378-point k-mesh for the optics, 50 bands, k·p interpolation between the k-points): 15 s on 4 vCPUs (AMD EPYC)."]}}